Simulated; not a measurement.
{"formula": "Ba8Sb4H2O", "space_group": "I4/mmm", "property": "Raman spectrum", "method": {"name": "harmonic modes at Γ, from force constants by displacements in r²SCAN+rVV10, and Born charges and Raman tensors by perturbation theory in r²SCAN, with Placzek's formula for a powder's areas at 532 nm and 300 K, off resonance", "program": "The DFT code, with our own scripts for the modes, their symmetries and their areas", "known_error": "In our tests on 40 insulators, half of 110 measured Raman lines were met within 1.4%, and nine in ten within 7%; none of those crystals had an imaginary mode at Γ."}, "notes": ["Strongest means of largest area. Widths aren't calculated, and a narrow line may stand taller.", "Only a few kinds of bond are examined in naming a mode's motion, so it may also stretch others.", "Wavevectors q are in the reciprocal axes of the conventional cell.", "The values leave out spin–orbit coupling.", "The remaining notes are on the crystal's structure and ground state.", "Without spin–orbit coupling, a narrow gap in r²SCAN+rVV10 of a compound of Sb, Te, Hg or Tl can be too wide as well as too narrow.", "With spin–orbit coupling a gap in r²SCAN+rVV10 is usually too narrow, so it needn't be nearer the real one than the gap without."], "caution": "Some of these results are doubtful; see the notes after them.", "values": {"lines_allowed_by_symmetry": 12, "strongest_line_cm-1": null, "strongest_line_percent_of_area": null, "strongest_line_efficiency_1e-9_per_cm_per_sr": null, "total_efficiency_1e-9_per_cm_per_sr": null, "lines": [{"frequency_cm-1": 36, "symmetry": "Eg", "area_percent_of_strongest": null, "kinetic_energy_and_motion": "Ba 75%, Sb 25%"}, {"frequency_cm-1": 53, "symmetry": "B1g", "area_percent_of_strongest": null, "kinetic_energy_and_motion": "Ba 100%"}, {"frequency_cm-1": 54, "symmetry": "Eg", "area_percent_of_strongest": null, "kinetic_energy_and_motion": "Ba 63%, Sb 37%"}, {"frequency_cm-1": 64, "symmetry": "A1g", "area_percent_of_strongest": null, "kinetic_energy_and_motion": "Ba 69%, Sb 31%"}, {"frequency_cm-1": 72, "symmetry": "Eg", "area_percent_of_strongest": null, "kinetic_energy_and_motion": "Sb 70%, Ba 30%"}, {"frequency_cm-1": 83, "symmetry": "Eg", "area_percent_of_strongest": null, "kinetic_energy_and_motion": "Sb 67%, Ba 33%"}, {"frequency_cm-1": 90, "symmetry": "A1g", "area_percent_of_strongest": null, "kinetic_energy_and_motion": "Ba 92%"}, {"frequency_cm-1": 101, "symmetry": "Eg", "area_percent_of_strongest": null, "kinetic_energy_and_motion": "Ba 99%"}, {"frequency_cm-1": 107, "symmetry": "A1g", "area_percent_of_strongest": null, "kinetic_energy_and_motion": "Sb 97%"}, {"frequency_cm-1": 135, "symmetry": "A1g", "area_percent_of_strongest": null, "kinetic_energy_and_motion": "Sb 63%, Ba 37%"}, {"frequency_cm-1": 724, "symmetry": "Eg", "area_percent_of_strongest": null, "kinetic_energy_and_motion": "H 100%; stretches Ba–H"}, {"frequency_cm-1": 861, "symmetry": "A1g", "area_percent_of_strongest": null, "kinetic_energy_and_motion": "H 100%; stretches Ba–H"}], "optical_modes_by_where_symmetry_allows_them": {"Raman": "5A1g + B1g + 6Eg", "infrared": "7A2u + 8Eu", "neither Raman nor infrared": "B2u"}, "mean_electronic_permittivity": 8.05}, "structure": {"cell": {"a": 5.182, "c": 37.761}, "sites": [["Ba", "4c", 0, 0.5, 0], ["Ba", "4d", 0, 0.5, 0.25], ["Ba", "4e", 0, 0, 0.0846], ["Ba", "4e", 0, 0, 0.3407], ["Sb", "4e", 0, 0, 0.1798], ["Sb", "4e", 0, 0, 0.433], ["O", "2a", 0, 0, 0], ["H", "4e", 0, 0, 0.2711]], "relaxed_in": "r²SCAN+rVV10", "starting_structure": "a calculated one from the Materials Project"}, "ground_state": {"method": "r²SCAN+rVV10", "program": "dft", "energy_above_hull_meV_per_atom": 6, "magnetic_order": "none"}, "notes_on_the_results": {"notes": ["Its lines under 50 cm⁻¹ aren't counted among the strongest, in the shares or in the efficiencies. They lie close to the laser's own line, and their areas go nearly as the inverse square of an unsure frequency. As calculated, and in percent of the strongest line above 50 cm⁻¹, the area is 24 at 36 cm⁻¹.", "By the unsettled areas, the line of largest area above 50 cm⁻¹, at 83 cm⁻¹ and of symmetry Eg, has an efficiency of 743 × 10⁻⁹ per cm and steradian, and 30% of the area of all the lines above 50 cm⁻¹. Together, they have 2477 × 10⁻⁹ per cm and steradian.", "No strongest line or area counts as a value, since the structure is unstable as calculated.", "For the three strongest lines above 50 cm⁻¹ by the unsettled areas, the sites with at least 15% of the kinetic energy are: Sb2 (66%) and Ba3 (29%) in the Eg line at 83 cm⁻¹; Ba2 (100%) in the B1g line at 53 cm⁻¹; Ba3 (56%) and Sb1 (17%) in the A1g line at 64 cm⁻¹. An element's sites are numbered in the structure's order.", "With a least direct gap of only 0.90 eV in r²SCAN+rVV10, the Raman strengths are rough, and in our test a gap of 1.2 eV gave ZnO the wrong strongest line. They grow fast as a gap narrows, so any error in the gap shows in them, and a laser of 2.33 eV that is near the real gap, or above it, gives other strengths, by resonance.", "An imaginary frequency means that in r²SCAN+rVV10 the crystal would distort along that vibration. Moving the atoms along the vibration at 92i cm⁻¹ would lower the space group to I4mm.", "An imaginary mode, A2u at 92i cm⁻¹, isn't Raman-active, and so isn't among the lines.", "Its harmonic spectrum, by frozen waves, has a mode of 93i cm⁻¹ at q = (1/2, 0, 1/2), so the crystal may distort at 0 K, and all of this is for the undistorted structure."]}, "run_times": {"this_property": ["r²SCAN+rVV10 finite-difference Γ-point phonons with their ground state (15 atoms, 49 k-points): 2.9 min on 16 vCPUs (Intel Xeon).", "r²SCAN DFPT permittivity and Born charges with their ground state (15 atoms, 49 k-points, 200-point k-mesh for the density and further k-points of its own for the field's response): 92 s on 16 vCPUs (AMD EPYC).", "r²SCAN DFPT Raman tensors and χ⁽²⁾ with their ground state (15 atoms, 25 k-points, 200-point k-mesh for the density and further k-points of its own for the field's response): 12 min on 16 vCPUs (Intel Xeon).", "Together these used 4.3 vCPU-hours."]}}